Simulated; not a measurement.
{"formula": "GaN", "space_group": "P6_3mc", "property": "a dopant's or impurity's charge states, levels and formation energy", "of": {"defect": "Zr on Ga's site"}, "series": ["Guests on Ga's site in GaN (P6_3mc)", "Zr on Ga's site in different crystals"], "results": {"r²SCAN": {"method": {"name": "r²SCAN supercell at one k-point, searched from several starting structures in PBEsol, corrected for its size, and set against HSE06's band edges, with the energies of the states that are stable or nearly so from a larger supercell of 140 atoms", "program": "VASP 6.6.1 for the supercells and the alignment of the band edges, and our DFT code for the host's permittivities, gap in HSE06 and competing phases, with our own scripts for the search, the relaxations and the size correction", "known_error": "As it's run here, against 33 measured levels of 4d and 5d metals on a site (21 in Si or Ge), this method was 0.18 eV off on average, or 14% of the gap (35% at worst), and mostly too high, where guessing mid-gap is 26% off. Any that it didn't find in the gap (5) count as at its edge. That passed our mark. As it's run here, 16 levels of single donors were 0.12 eV from measured ones on average, or 39% of their mean depth. It gave no value for 4 more, which may be the harder ones. The tests of the method as it's run here weren't blind: the calculation, and our rules for which values count, were refined after results on those cases had been seen, though nothing was fitted to them. With earlier builds and no larger supercell, a blind test missed our pass mark on 20 donors, whose depths were 0.15 eV from measured ones on average (75% of the mean depth). Formation energies were checked only for 8 interstitial 3d metals in Si, and were 0.43 eV (16%) from measured ones on average, and mostly too low.", "formation_energies": "They are VASP's, all lowered by 0.01 eV, which is our DFT code's difference from it on single points at a charge of +1, each with its own elements. That is because VASP's PAW files here are lighter."}, "values": {"host_band_gap_in_HSE06_eV": 3.21, "stable_charges": [1, 0], "further_charges_may_be_stable": true, "transition_levels": [{"charges": "+1/0", "rests_on": "a hydrogen-like model with r²SCAN's band mass", "above_valence_band_eV": 3.19, "below_conduction_band_eV": 0.03, "kind": "shallow donor"}], "formation_energy_with_fermi_level_at_valence_band_top_eV": {"+1": -0.89, "0": 2.3}, "formation_energy_with_fermi_level_in_mid_gap_eV": 0.72, "growth_for_these_energies": {"favours_the_defect": "most", "chemical_potentials_from_elements_at_0_K_eV": {"Zr": -2.61, "Ga": 0.0}, "in_equilibrium_with": ["solid ZrN from our own calculations"]}}, "bader_charges": {"method": "Bader's partition of r²SCAN's density in our DFT code, on VASP's structures and spins, in units of e. They are usually much smaller than formal charges.", "by_the_cell's_charge": {"+1": {"guest": 2.32, "atom_that_it_replaces": 1.67, "nearest_neighbours": [{"element": "N", "count": 4, "mean_charge": -1.7, "in_the_perfect_crystal": -1.67}]}}}, "second_code": {"method": "Our DFT code repeated the stable states in r²SCAN as single points on VASP's structures and spins, with its own PAW files and its own energies of the elements. It then searched each for a lower electronic state, with the spin free and the atoms held. The structures, the band edges, any change in a larger supercell and any hydrogen-like estimate are taken from the first calculation, so those aren't checked.", "formation_energy_from_the_elements_in_mid_gap": {"VASP_eV": -1.88, "dft_eV": -1.89, "difference_as_percent": -0.7}, "search_by_charge": {"+1": "It found no state more than 0.05 eV lower."}}}, "HSE06": {"method": {"name": "HSE06 supercell at one k-point, with the atoms relaxed from where r²SCAN left them after a search in PBEsol, and corrected for its size, with r²SCAN's changes of energy in a larger supercell of 140 atoms", "program": "Our DFT code, after the semilocal runs in VASP 6.6.1, with our own scripts for the search, the relaxations and the size correction", "known_error": "As it's run here, against 33 measured levels of 4d and 5d metals on a site (21 in Si or Ge), this method was 0.12 eV off on average, or 10% of the gap (32% at worst), and mostly too high, where guessing mid-gap is 26% off. Any that it didn't find in the gap (6) count as at its edge. That passed our mark. As it's run here, 19 levels of single donors were 0.10 eV from measured ones on average, or 32% of their mean depth. It gave no value for 1 more, which may be the harder ones. The tests of the method as it's run here weren't blind: the calculation, and our rules for which values count, were refined after results on those cases had been seen, though nothing was fitted to them. With an earlier build of VASP, no larger supercell and the atoms held, a blind test missed our pass mark on 20 donors, whose depths were 0.13 eV from measured ones on average (59% of the mean depth)."}, "values": {"host_band_gap_eV": 3.21, "stable_charges": [1, 0], "further_charges_may_be_stable": true, "transition_levels": [{"charges": "+1/0", "rests_on": "a hydrogen-like model with r²SCAN's band mass", "above_valence_band_eV": 3.19, "below_conduction_band_eV": 0.03, "kind": "shallow donor"}]}}, "DD-RSH-CAM": {"method": {"name": "DD-RSH-CAM supercell at one k-point, with the atoms relaxed from where r²SCAN left them after a search in PBEsol, and corrected for its size, with r²SCAN's changes of energy in a larger supercell of 140 atoms", "program": "Our DFT code, after the semilocal runs in VASP 6.6.1, with our own scripts for the search, the relaxations and the size correction", "known_error": "As it's run here, against 31 measured levels of 4d and 5d metals on a site (21 in Si or Ge), this method was 0.17 eV off on average, or 13% of the gap (32% at worst), and mostly too high, where guessing mid-gap is 25% off. Any that it didn't find in the gap (6) count as at its edge. That passed our mark. It gave no value for 2 more. As it's run here, 20 levels of single donors were 0.15 eV from measured ones on average, or 50% of their mean depth, and mostly too deep. The tests of the method as it's run here weren't blind: the calculation, and our rules for which values count, were refined after results on those cases had been seen, though nothing was fitted to them. With an earlier build of VASP, no larger supercell and the atoms held, a blind test missed our pass mark on 17 donors, whose depths were 0.19 eV from measured ones on average (79% of the mean depth)."}, "values": {"host_band_gap_eV": 3.63, "stable_charges": [1, 0], "further_charges_may_be_stable": true, "transition_levels": [{"charges": "+1/0", "rests_on": "a hydrogen-like model with r²SCAN's band mass", "above_valence_band_eV": 3.61, "below_conduction_band_eV": 0.03, "kind": "shallow donor"}]}}}, "agreement": "The functionals r²SCAN, HSE06 and DD-RSH-CAM agree that this defect can turn positive (a donor level), and that it is stable at a charge of +1 and 0. A level counts here however deep it is, and needn't dope the crystal. Further charges may be stable in each. The one level that can be compared is (+1/0): r²SCAN, HSE06 and DD-RSH-CAM make it shallow by the same hydrogen-like model, and differ by under 1% of the gap. These results aren't independent: the hybrids start from r²SCAN's structures and spins, or from each other's, and try no other charge, and r²SCAN takes HSE06's band edges.", "formation_energy_from_the_elements_in_mid_gap": {"about": "The guest comes from its element at 0 K, and any atom that it replaces returns to its own, so no compound limits their chemical potentials. The Fermi level is in the middle of HSE06's gap, and each method has its own lowest charge there. The elements have r²SCAN's structures and magnetic orders in each method, but for weak moments and moves worth under 0.05 eV, and any change that r²SCAN found in a larger supercell is added in each. Unless it's noted otherwise, the r²SCAN and rev-vdW-DF2 values are VASP's, shifted by our DFT code's difference from it on single points in r²SCAN. The HSE06 value comes from the same code and supercells as its levels, with no dispersion forces. The rev-vdW-DF2 value comes from single points in VASP on r²SCAN's structures and spins, at each charge within 0.5 eV of the lowest in r²SCAN. HSE06's and rev-vdW-DF2's formation energies haven't been checked against measurements. HSE06's value rests on elemental Zr, and a hybrid is poorly suited to a metal with partly filled d bands.", "r²SCAN": {"program": "VASP, shifted towards our DFT code", "charge": 1, "energy_eV": -1.89}, "HSE06": {"program": "our DFT code", "charge": 1, "energy_eV": -1.86, "by_charge_with_fermi_level_at_valence_band_top_eV": {"+1": -3.46}}, "rev-vdW-DF2": {"program": "VASP, shifted towards our DFT code", "charge": 1, "energy_eV": -1.65}, "agreement": {"on_the_sign": "they agree", "spread_eV": 0.24, "spread_as_percent_of_the_mean_size": 13}}, "explaining_quantities": {"about": "These are for the first supercell, and the charges that came out stable, except those whose energy is only an estimate. Each functional relaxes from the last one's structure, and stops once it's predicted to gain under 8 meV more (16 in r²SCAN, after its first step), so distances may be a few hundredths of an Å off its own minimum, or still the last one's. One k-point can split bonds that should be equal, by as much as 6% for a soft centre in a narrow gap, and so a splitting of that size doesn't show a real distortion. A guest's move off its site may be false too. Orbitals are Kohn–Sham ones at the supercell's one k-point, which misses the band edges, and count from that functional's own valence-band top with no correction for the cell's charge, so they aren't transition levels. The nearest atoms needn't all be bonded.", "host_band_edges_on_r²SCAN's_structure_with_the_mean_potentials_aligned": {"r²SCAN": {"valence_band_top_eV": 0.0, "conduction_band_bottom_eV": 2.33}, "HSE06": {"valence_band_top_eV": -0.56, "conduction_band_bottom_eV": 2.65}}, "host_static_permittivity_in_r²SCAN_principal_values": [9.6, 9.6, 10.6], "r²SCAN": {"moments_and_shares": "within VASP's atomic spheres", "nearest_atoms_of_the_replaced_atom_Å": {"N": [1.95, 1.95, 1.95, 1.95]}, "by_charge": {"+1": {"nearest_atoms_Å": {"N": [2.05, 2.06, 2.06, 2.08]}, "guest_off_its_site_Å": 0.04, "largest_move_of_a_host_atom_Å": 0.13, "the_cell's_moment_μB": 0, "highest_filled_orbital": {"eV": -0.23, "percent_on_the_guest": 0}, "lowest_empty_orbital": {"eV": 3.29, "percent_on_the_guest": 1}}}}, "HSE06": {"moments_and_shares": "Hirshfeld's and Voronoi's, in our DFT code", "nearest_atoms_of_the_replaced_atom_Å": {"N": [1.95, 1.95, 1.95, 1.95]}, "by_charge": {"+1": {"nearest_atoms_Å": {"N": [2.04, 2.04, 2.04, 2.06]}, "guest_off_its_site_Å": 0.04, "largest_move_of_a_host_atom_Å": 0.12, "the_cell's_moment_μB": 0, "highest_filled_orbital": {"eV": -0.28, "percent_on_the_guest": 0}, "lowest_empty_orbital": {"eV": 4.19, "percent_on_the_guest": 2}}}}, "DD-RSH-CAM": {"moments_and_shares": "Hirshfeld's and Voronoi's, in our DFT code", "nearest_atoms_of_the_replaced_atom_Å": {"N": [1.95, 1.95, 1.95, 1.95]}, "by_charge": {"+1": {"nearest_atoms_Å": {"N": [2.03, 2.04, 2.04, 2.06]}, "guest_off_its_site_Å": 0.04, "largest_move_of_a_host_atom_Å": 0.11, "the_cell's_moment_μB": 0, "highest_filled_orbital": {"eV": -0.29, "percent_on_the_guest": 0}, "lowest_empty_orbital": {"eV": 4.71, "percent_on_the_guest": 2}}}}}, "structure": {"host": {"relaxed_in": "r²SCAN", "relaxed_by": "our DFT code", "cell": {"a": 3.184, "c": 5.184}, "sites": [["Ga", "2b", "1/3", "2/3", 0], ["N", "2b", "1/3", "2/3", 0.3768]], "starting_structure": "a calculated one from the Materials Project"}, "defect_in_r²SCAN": {"supercell_vectors_Å": [[9.552, 0.0, 0.0], [4.776, 8.272, 0.0], [0.0, 0.0, 10.369]], "the_16_nearest_atoms_from_the_guest_by_charge_Å": {"+1": [["N", -1.69, -0.97, -0.64], ["N", 1.7, -0.96, -0.64], ["N", 0.02, 1.96, -0.64], ["N", 0.0, 0.0, 2.08], ["N", 0.0, 0.0, -3.14], ["Ga", 1.63, -0.93, -2.6], ["Ga", 0.01, 1.88, -2.6], ["Ga", -1.63, -0.94, -2.61], ["Ga", -1.61, -2.8, 0.05], ["Ga", -3.23, 0.01, 0.05], ["Ga", 1.62, -2.79, 0.05], ["Ga", -1.61, 2.8, 0.05], ["Ga", 3.24, 0.02, 0.05], ["Ga", 1.63, 2.8, 0.05], ["Ga", -1.62, -0.93, 2.68], ["Ga", 1.63, -0.93, 2.68]]}}}, "notes": {"on all the methods": ["Charges from +1 to −1 were calculated, in a supercell of 72 atoms whose images lie 9.6 Å apart. There, at one mean-value k-point, away from Γ, VASP relaxed 14 defect structures with PBEsol, and then, with r²SCAN, the best at each charge that the defect held. A relaxation stops, often at its first step in the second functional, once it is predicted to gain under 4 meV more in the first or 8 meV in the second (16 after its first step), and that gain is counted. One that runs out of steps may have up to 50 meV left. The size correction (after Kumagai and Oba) uses a static permittivity of 9.6 to 10.6 by axis. Of the structures in PBEsol, 4 began from random distortions, at a charge of +1. Where PBEsol left other forms near the best there, the lowest few were relaxed in r²SCAN too. That stage found no clearly lower state that is counted.", "Only the nearest neighbours are listed, so longer bonds may be left out.", "Every value leaves out spin–orbit coupling, which in r²SCAN hardly changes the host's gap.", "The host was relaxed with its symmetry kept. On a coarser k-mesh that both codes took, VASP's gap with the supercell's PAW files differs from our DFT code's in HSE06 by −0.009 eV (−0.3%), and in DD-RSH-CAM by −0.003 eV (−0.1%).", "DD-RSH-CAM's share of exact exchange comes from the electronic permittivity in r²SCAN, and wasn't made self-consistent. Fitted to the screening in the random-phase approximation on r²SCAN's bands, its inverse range is 1.44 Å⁻¹.", "The search can still miss a lower structure. In 91 settled defects of a random sample, twelve further random starting structures at each charge that they held lowered the least energy at some Fermi level by over 0.1 eV in 11, in r²SCAN's first supercell. The median of those falls was 0.4 eV (17% of the gap), and the largest 1.9 eV. Counting unstable charges too, 27 of 424 states fell by over 0.1 eV. This record's values include no such further random structures.", "To scale any error here, 0.1 eV is 3.1% of this crystal's gap in HSE06. The tests and other runs of ours that the methods' notes cite mostly used earlier builds of the programs."], "on r²SCAN": ["Aligned by the mean electrostatic potential, HSE06's valence-band top lies 0.56 eV below r²SCAN's, and its conduction-band bottom 0.32 eV above r²SCAN's, whose gap is 2.33 eV with the supercell's settings. Unless it is said below, a deep level stays put while those edges move, so its depth changes by that edge's shift.", "With r²SCAN, VASP also relaxed the states that are stable or nearly so in a larger supercell, of 140 atoms whose images lie 12.2 Å apart, and corrected them likewise. That changed their energies by +0.03 eV at +1. The results include those changes, while the structures are the first cell's. Any other charge takes the change of the nearest one that was repeated. Counting from the valence-band top, the first cell alone gave (+1/0) shallow, about 0.026 eV from the conduction-band bottom by a hydrogen-like model.", "The level (+1/0) is shallow: no deeper state of its electron was found by a search that began in PBEsol, and a hydrogen-like model with a calculated band mass of 0.19 free-electron masses binds it by roughly 0.026 eV.", "At a charge of +1, it has 4 N at 2.06 Å, where Ga had 4 N at 1.95 Å.", "Where Zr has a partly filled d or f shell, its levels are less sure, since r²SCAN misplaces such a shell. At a charge of −1 the extra electrons spread widely from each of the search's usual starting structures that settled in PBEsol, whose conduction band lies too low. So three distorted starting structures were relaxed again at a k-point where that band lies 1.28 eV higher. None gave a settled structure with those electrons localised in the gap. A DX centre isn't ruled out.", "N₂ is taken as no richer than at 1000 K and 1 bar, and all else is at 0 K. With the Fermi level less than 0.89 eV above the valence-band top its energy is below zero, so it would form until it had pushed the Fermi level back.", "HSE06 often makes so wide a gap too narrow, by a few tenths of an eV or, in the widest, by over 2 eV, so levels may lie further from one edge or both than is given, and one just inside the true gap may be missed. The edges' error also passes into the formation energies of charged states, and of those with a shallow or localised carrier.", "The chemical potentials rest on energies at 0 K in r²SCAN, by our DFT code, of the elements, the host and any competing phases, each relaxed within its symmetry and searched for lower magnetic states in small cells. Those phases were picked from lists of known and predicted crystals by earlier calculations and learned potentials' estimates, so one may have been missed. Unmeasured cells that seem to be only the host with a little of the guest weren't counted.", "The formation energy depends only on the difference between the two chemical potentials, and other pairs may give the same."], "on HSE06": ["Our DFT code then relaxed the perfect cell and two of the defect's structures in HSE06, on the same lattice. The perfect cell's atoms hardly moved. The valence-band top and the gap of 3.21 eV are HSE06's by our DFT code for the crystal's own cell, whose atoms were relaxed likewise, but on a k-mesh and with its symmetry kept. That hardly changed the gap.", "At each structure's end our DFT code searched for a lower electronic state, with the net spin free. The atoms were held in that search, so it can miss a state that is lower only once they have moved. For the states that count it found none more than 0.03 eV lower.", "With r²SCAN, VASP also relaxed the states that are stable or nearly so in a larger supercell, of 140 atoms whose images lie 12.2 Å apart, and corrected them likewise. That changed their energies by +0.03 eV at +1. HSE06 wasn't run in that cell, and its energies at those charges are given the same changes. Any other charge takes the change of the nearest one that was repeated.", "As the Fermi level rises through the gap, the defect's charge goes from +1 to 0. (+1/0) is shallow: no deeper state of its electron was found, and a hydrogen-like model with a calculated band mass of 0.19 free-electron masses binds it by roughly 0.026 eV. No negative state was found to be stable in the gap.", "Counting from the valence-band top, the study from r²SCAN's energies, in the same gap, has (+1/0) shallow, about 0.026 eV from the conduction-band bottom by a hydrogen-like model.", "At a charge of +1, it has 4 N at 2.04 Å, where Ga had 4 N at 1.95 Å.", "In HSE06 some of the charge is in a band at a charge of 0, so that state is left out.", "The defect's own relaxation in HSE06 gained 0.02 eV at +1.", "Where Zr has a partly filled d or f shell, its levels are less sure, since its starting structures and spins come from semilocal functionals, and a hybrid too can misplace such a shell. At a charge of −1 the extra electrons spread widely from each of the search's usual starting structures that settled in PBEsol, whose conduction band lies too low. So three distorted starting structures were relaxed again at a k-point where that band lies 1.28 eV higher. None gave a settled structure with those electrons localised in the gap. A DX centre isn't ruled out.", "These further numbers aren't settled. A state at a charge of 0 isn't counted, since some of the charge is in a band. If it is counted, then by HSE06's own states, at +1 and 0, (+1/0) lies 0.67 eV inside the conduction band. The energy of so spread an electron depends on the cell. At its one k-point, the perfect crystal's lowest empty level lies 1.03 eV above the conduction-band bottom, and the electron gains up to 0.16 eV by exchange with itself.", "A shallow level's depth isn't the hybrid's own, since the model takes the mass and permittivity that the study in r²SCAN used. HSE06 often makes so wide a gap too narrow, by a few tenths of an eV or, in the widest, by over 2 eV, so levels may lie further from one edge or both than is given, and one just inside the true gap may be missed."], "on DD-RSH-CAM": ["Our DFT code then relaxed the perfect cell and two of the defect's structures in DD-RSH-CAM, on the same lattice. The perfect cell's atoms hardly moved. The valence-band top and the gap of 3.63 eV are DD-RSH-CAM's by our DFT code for the crystal's own cell, whose atoms were relaxed likewise, but on a k-mesh and with its symmetry kept. That hardly changed the gap. DD-RSH-CAM's share of exact exchange falls from 100% at short range to 18% at long range, which is the inverse of the crystal's electronic permittivity, and is half way between at 0.3 Å.", "At each structure's end our DFT code searched for a lower electronic state, with the net spin free. The atoms were held in that search, so it can miss a state that is lower only once they have moved. For the states that count it found none more than 0.03 eV lower.", "With r²SCAN, VASP also relaxed the states that are stable or nearly so in a larger supercell, of 140 atoms whose images lie 12.2 Å apart, and corrected them likewise. That changed their energies by +0.03 eV at +1. DD-RSH-CAM wasn't run in that cell, and its energies at those charges are given the same changes. Any other charge takes the change of the nearest one that was repeated.", "As the Fermi level rises through the gap, the defect's charge goes from +1 to 0. (+1/0) is shallow: no deeper state of its electron was found, and a hydrogen-like model with a calculated band mass of 0.19 free-electron masses binds it by roughly 0.026 eV. No negative state was found to be stable in the gap.", "Counting from the valence-band top, the study from r²SCAN's energies, in HSE06's gap of 3.2 eV, has (+1/0) shallow, about 0.026 eV from the conduction-band bottom by a hydrogen-like model.", "At a charge of +1, it has 4 N at 2.04 Å, where Ga had 4 N at 1.95 Å.", "In DD-RSH-CAM some of the charge is in a band at a charge of 0, so that state is left out.", "The defect's own relaxation in DD-RSH-CAM gained 0.03 eV at +1.", "Where Zr has a partly filled d or f shell, its levels are less sure, since its starting structures and spins come from semilocal functionals, and a hybrid too can misplace such a shell. At a charge of −1 the extra electrons spread widely from each of the search's usual starting structures that settled in PBEsol, whose conduction band lies too low. So three distorted starting structures were relaxed again at a k-point where that band lies 1.28 eV higher. None gave a settled structure with those electrons localised in the gap. A DX centre isn't ruled out.", "These further numbers aren't settled. A state at a charge of 0 isn't counted, since some of the charge is in a band. If it is counted, then by DD-RSH-CAM's own states, at +1 and 0, (+1/0) lies 0.56 eV inside the conduction band. The energy of so spread an electron depends on the cell. At its one k-point, the perfect crystal's lowest empty level lies 1.14 eV above the conduction-band bottom, and the electron gains up to 0.35 eV by exchange with itself.", "A shallow level's depth isn't the hybrid's own, since the model takes the mass and permittivity that the study in r²SCAN used."]}, "run_times": ["HSE06 single point, with a search for lower states, in our DFT code (72 atoms): 183 s on 8 vCPUs (AMD EPYC).", "HSE06 relaxation, with a search for lower states, in our DFT code (72 atoms): 93 s on 8 vCPUs (AMD EPYC).", "HSE06 band edges of the host in our DFT code (4 atoms): 6 s on 16 vCPUs (AMD EPYC).", "HSE06 relaxation of the host's own cell in our DFT code (4 atoms): 14 s on 8 vCPUs (Intel Xeon).", "HSE06 band edges of the host in our DFT code (4 atoms): 13 s on 8 vCPUs (AMD EPYC).", "HSE06 relaxation, with a search for lower states, in our DFT code, 2 runs (72 atoms): 21 to 25 s each on one H200.", "DD-RSH-CAM single point, with a search for lower states, in our DFT code (72 atoms): 326 s on 8 vCPUs (AMD EPYC).", "DD-RSH-CAM relaxation, with a search for lower states, in our DFT code (72 atoms): 157 s on 8 vCPUs (AMD EPYC).", "DD-RSH-CAM band edges of the host in our DFT code (4 atoms): 7 s on 16 vCPUs (AMD EPYC).", "DD-RSH-CAM relaxation of the host's own cell in our DFT code (4 atoms): 15 s on 8 vCPUs (AMD EPYC).", "DD-RSH-CAM band edges of the host in our DFT code (4 atoms): 21 s on 8 vCPUs (Intel Xeon).", "DD-RSH-CAM relaxation, with a search for lower states, in our DFT code, 2 runs (72 atoms): 28 to 29 s each on one H200.", "HSE06 single point of a reference in our DFT code, 2 runs (2 to 4 atoms): 38 to 71 s each on 8 vCPUs (AMD EPYC, Intel Xeon).", "r²SCAN single point, with a search for lower states, in our DFT code, 2 runs (72 atoms): 39 to 61 s each on 8 vCPUs (AMD EPYC).", "r²SCAN single point of a reference in our DFT code, 2 runs (2 to 4 atoms): 4 to 12 s each on 8 vCPUs (AMD EPYC, Intel Xeon)."]}